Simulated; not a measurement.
{"material": "amorphous SiO₂/largely crystalline HfO₂ with an oxide layer of 50% Al and 50% B", "family": "dipole layers between amorphous silica and largely crystalline hafnia", "design": {"dopant": "Al", "codopant": "B", "share": 50}, "added_cations_1e14_per_cm2": {"Al": 3.63, "B": 3.63}, "method": "Learned potentials made this structure. NEP89 quenched the two films, and PET-MAD relaxed them, and then, with every mass set to 25 u, melted the middle of the stack at 5000 K, held it at 3200 K for 4.5 ps, cooled it to 1400 K in 9 ps and then to 100 K, and relaxed it. r²SCAN at 500 eV (PAW, Γ point, dipole correction) then relaxed it for up to 12 steps, towards 0.12 eV/Å. Atoms tagged 0 stayed where the potentials put them, and those tagged 2 moved as one body. The undoped stacks' and crystalline oxides' values were calculated beforehand in the DFT code, with the same PAW files. A threshold shift is the vacuum step of a blank, which is the same stack with a layer of HfO₂, less this stack's.", "check_against_measurements": "This method missed its check: for six elements, differences between mean shifts were 0.32 V off, where 0.25 was allowed and predicting no change gives 0.44. That supports a large change's direction, and not its size. The other quantities are unchecked. Measured with Al alone, in other stacks: +40 mV for each 10¹⁴/cm² (Suarez-Segovia et al., IEEE Electron Device Letters), and +0.12 V for 0.56 nm of its oxide (Zheng et al., IEEE Transactions on Electron Devices, 2022). No measured shift was compared for B.", "limits": "There is no silicon channel, gate metal or fixed charge, and the layer was put at the interface by hand. The potentials have no explicit long-range electrostatics. PET-MAD's energies favour large dipoles more than r²SCAN's do, so it probably exaggerates differences between layers. The slab's free faces can set its gap. The melt's height is fixed by an assumed volume for each oxide, which the added thickness mostly repeats.", "note": "This is one small glass. Its step scatters from glass to glass by 0.6 to 1.2 V, depending on the layer, so only the mean of many is a prediction. A state's shares are as the DFT code divides it among the atoms, and another division would give other shares.", "zero_of_the_shifts": "The blank only adds HfO₂ to HfO₂, which should shift nothing, yet its vacuum step lies 0.26 ± 0.05 V from that of the stack with no layer, for an unknown cause. So the zero of these shifts is unsure by about that much, and those from the blank were mostly more negative than the measured ones.", "threshold_shift_of_all_cells_V": {"mean": 0.003, "standard_error": 0.094, "cells": 128, "mean_from_the_stack_with_no_layer": 0.268}, "r2SCAN": {"vacuum_step_hafnia_less_silica_eV": -2.09, "slab_gap_eV": 4.126, "highest_filled_state_shares": {"Si": 0.03, "O": 0.95, "Hf": 0.01, "B": 0.0, "Al": 0.01}, "lowest_empty_state_shares": {"Si": 0.0, "O": 0.4, "Hf": 0.6, "B": 0.0, "Al": 0.0}, "threshold_shift_V": 0.686, "largest_force_left_eV_per_angstrom": 0.074, "dopants": {"Al": {"effective_coordination_number": 4.05, "oxygen_bond_angstrom": 1.777, "share_of_its_oxygens_on_Si": 0.4, "share_of_its_oxygens_on_Hf": 0.53}, "B": {"effective_coordination_number": 2.93, "oxygen_bond_angstrom": 1.364, "share_of_its_oxygens_on_Si": 0.3, "share_of_its_oxygens_on_Hf": 0.3}}, "Si_O_Si_bridges": 42, "oxygens_on_one_Si": 12, "O_O_bonds": 0}, "structure_from_the_learned_potentials": {"cell_angstrom": [10.5, 10.5, 28.0], "elements": "Si O Si O O Si Si O Si O O O O Si O Si O O O O Si O Si O O Si Si Si O O O O Si O O Si O O O Si O O O Si O Si O O O O O O O Si Si O O O O O O O Si Si Si O Si O O Si O O O Hf O O O Hf Hf O Hf O O O O O O O O O O Hf O O O Hf O O O Hf O O O O O Hf O O O Hf O Hf O Hf Hf O Hf O O O O O Hf Hf O Hf Hf O O O Hf O Hf Hf O O Hf O O O Hf O Hf Hf B B B Al O O O O O O Al O Al O O B O O O Al", "tags": "00001100011011111111101000011110101011010100110101001100111000000000110012211121221212212221111111212211222122122122121112221111221221122122211111111111111111111111", "positions_angstrom": [[4.75, 7.036, 8.455], [2.42, 5.132, 5.709], [0.911, 1.338, 5.974], [9.968, 1.146, 5.205], [7.961, 0.271, 12.023], [7.271, 5.594, 9.119], [4.015, 5.354, 6.087], [6.361, 6.863, 8.665], [9.177, 10.267, 5.638], [10.061, 7.435, 9.374], [5.104, 1.001, 11.908], [8.077, 5.046, 7.808], [2.459, 4.01, 12.722], [4.026, 0.898, 10.696], [6.325, 4.546, 9.915], [3.739, 8.16, 13.805], [2.767, 4.607, 10.215], [2.609, 8.427, 14.971], [4.48, 1.003, 9.154], [1.776, 8.612, 9.795], [1.674, 4.888, 9.075], [4.184, 5.686, 7.696], [3.106, 8.388, 10.74], [8.884, 2.545, 7.92], [4.571, 6.675, 5.298], [6.017, 2.934, 6.062], [1.333, 4.062, 6.302], [8.055, 1.18, 10.683], [3.055, 7.876, 12.308], [0.29, 5.154, 13.875], [3.532, 9.9, 10.87], [9.097, 10.41, 7.278], [1.51, 4.059, 14.036], [2.568, 8.235, 5.318], [2.929, 2.094, 10.823], [8.727, 3.839, 6.946], [1.152, 6.32, 17.06], [6.975, 0.838, 9.543], [7.56, 3.459, 5.857], [9.894, 6.108, 10.294], [10.188, 4.301, 6.309], [7.588, 2.679, 11.174], [1.618, 2.688, 5.468], [0.97, 7.788, 8.67], [1.825, 6.405, 8.551], [1.539, 1.126, 14.309], [4.386, 8.223, 7.394], [5.469, 1.39, 14.447], [6.209, 0.022, 7.314], [9.467, 0.979, 9.798], [0.701, 8.116, 7.136], [10.209, 9.089, 5.117], [0.135, 4.814, 9.626], [3.231, 3.582, 11.374], [6.171, 10.5, 5.684], [0.667, 1.459, 7.574], [8.302, 5.936, 10.329], [4.828, 3.636, 11.675], [4.129, 7.425, 9.905], [5.818, 1.536, 5.222], [7.659, 10.104, 5.108], [1.819, 3.884, 7.824], [4.148, 8.184, 5.772], [5.887, 1.155, 8.423], [1.2, 8.951, 5.832], [4.926, 4.071, 5.669], [9.696, 1.158, 8.164], [5.078, 9.391, 5.182], [0.087, 6.209, 11.751], [6.408, 3.784, 11.352], [1.77, 10.483, 5.844], [5.759, 2.565, 7.632], [4.181, 2.744, 16.873], [4.351, 2.554, 22.468], [0.351, 9.558, 20.88], [6.666, 4.335, 19.251], [4.265, 0.974, 18.857], [5.297, 9.605, 18.794], [7.017, 7.804, 21.365], [4.231, 7.722, 18.972], [4.354, 6.053, 22.467], [3.208, 0.805, 22.89], [4.768, 9.478, 13.702], [5.65, 7.803, 22.837], [1.53, 2.586, 17.407], [0.353, 6.056, 20.879], [5.601, 9.557, 20.881], [6.426, 6.43, 17.053], [0.398, 4.304, 22.834], [8.127, 2.554, 21.076], [8.129, 6.055, 21.074], [2.745, 4.251, 17.299], [6.751, 7.756, 19.281], [7.475, 8.39, 13.964], [2.6, 0.959, 15.548], [5.376, 5.966, 18.786], [7.898, 0.487, 15.21], [9.497, 1.057, 18.351], [8.457, 4.304, 22.887], [10.471, 5.923, 18.815], [5.598, 2.556, 20.881], [3.209, 7.805, 22.889], [9.125, 9.369, 17.261], [1.534, 7.894, 19.157], [0.348, 2.553, 20.877], [9.603, 2.553, 22.464], [3.207, 4.305, 22.892], [1.45, 0.667, 19.192], [5.649, 4.303, 22.837], [9.606, 9.553, 22.468], [6.777, 0.778, 19.16], [9.602, 6.053, 22.465], [0.401, 0.805, 22.836], [7.853, 0.554, 17.194], [1.766, 4.305, 21.364], [2.879, 9.555, 21.077], [2.729, 0.817, 17.497], [5.602, 6.054, 20.88], [6.61, 9.414, 17.273], [9.444, 7.722, 19.107], [1.548, 4.5, 19.128], [8.46, 0.806, 22.892], [4.353, 9.555, 22.466], [7.016, 0.804, 21.366], [9.332, 6.341, 16.936], [0.062, 9.514, 18.73], [7.941, 7.774, 17.658], [6.669, 2.299, 16.974], [2.876, 2.555, 21.079], [2.88, 6.053, 21.077], [5.547, 2.647, 18.717], [5.649, 0.806, 22.839], [1.766, 0.804, 21.362], [2.808, 7.838, 17.529], [7.004, 6.12, 14.486], [8.128, 9.555, 21.084], [1.768, 7.804, 21.363], [3.934, 6.079, 16.954], [8.459, 7.802, 22.891], [0.4, 7.806, 22.836], [7.015, 4.304, 21.363], [9.501, 4.214, 18.716], [6.959, 10.299, 13.682], [0.13, 2.627, 18.825], [10.129, 5.989, 13.022], [7.856, 7.109, 13.903], [10.496, 6.762, 16.322], [5.337, 6.11, 15.665], [4.199, 4.287, 18.815], [3.845, 9.551, 17.33], [6.916, 4.506, 12.75], [0.833, 2.591, 14.236], [2.37, 4.416, 15.347], [5.726, 4.329, 14.951], [4.221, 0.667, 13.422], [0.436, 10.465, 14.469], [5.503, 2.634, 15.654], [4.574, 6.913, 14.346], [8.98, 6.635, 13.354], [6.583, 4.903, 13.974], [2.558, 0.889, 13.092], [1.334, 9.475, 17.095], [0.018, 7.673, 15.367], [1.008, 9.095, 15.313]]}, "structure_after_r2SCAN": {"cell_angstrom": [10.5, 10.5, 28.0], "elements": "Si O Si O O Si Si O Si O O O O Si O Si O O O O Si O Si O O Si Si Si O O O O Si O O Si O O O Si O O O Si O Si O O O O O O O Si Si O O O O O O O Si Si Si O Si O O Si O O O Hf O O O Hf Hf O Hf O O O O O O O O O O Hf O O O Hf O O O Hf O O O O O Hf O O O Hf O Hf O Hf Hf O Hf O O O O O Hf Hf O Hf Hf O O O Hf O Hf Hf O O Hf O O O Hf O Hf Hf B B B Al O O O O O O Al O Al O O B O O O Al", "tags": "00001100011011111111101000011110101011010100110101001100111000000000110012211121221212212221111111212211222122122122121112221111221221122122211111111111111111111111", "positions_angstrom": [[4.75, 7.036, 8.455], [2.42, 5.132, 5.709], [0.911, 1.338, 5.974], [9.968, 1.146, 5.205], [7.982, 0.253, 11.97], [7.27, 5.591, 9.104], [4.015, 5.354, 6.087], [6.361, 6.863, 8.665], [9.177, 10.267, 5.638], [10.05, 7.421, 9.336], [5.112, 1.049, 11.801], [8.077, 5.046, 7.808], [2.405, 4.08, 12.586], [3.997, 0.935, 10.621], [6.319, 4.519, 9.861], [3.757, 8.223, 13.705], [2.836, 4.692, 10.148], [2.663, 8.47, 14.919], [4.462, 0.949, 9.088], [1.749, 8.636, 9.784], [1.69, 4.907, 9.051], [4.184, 5.686, 7.696], [3.089, 8.436, 10.699], [8.884, 2.545, 7.92], [4.571, 6.675, 5.298], [6.017, 2.934, 6.062], [1.333, 4.062, 6.302], [8.071, 1.186, 10.651], [3.007, 7.932, 12.264], [0.24, 5.225, 13.823], [3.478, 9.954, 10.855], [9.097, 10.41, 7.278], [1.479, 4.142, 13.903], [2.568, 8.235, 5.318], [2.952, 2.181, 10.681], [8.727, 3.839, 6.946], [1.192, 6.426, 16.842], [6.975, 0.854, 9.535], [7.56, 3.459, 5.857], [9.892, 6.096, 10.247], [10.188, 4.301, 6.309], [7.599, 2.676, 11.16], [1.618, 2.688, 5.468], [0.97, 7.788, 8.67], [1.833, 6.423, 8.537], [1.556, 1.227, 14.117], [4.386, 8.223, 7.394], [5.483, 1.451, 14.338], [6.209, 0.022, 7.314], [9.483, 0.982, 9.795], [0.701, 8.116, 7.136], [10.209, 9.089, 5.117], [0.152, 4.806, 9.601], [3.256, 3.641, 11.292], [6.171, 10.5, 5.684], [0.667, 1.459, 7.574], [8.303, 5.912, 10.318], [4.838, 3.681, 11.682], [4.127, 7.465, 9.896], [5.818, 1.536, 5.222], [7.659, 10.104, 5.108], [1.819, 3.884, 7.824], [4.148, 8.184, 5.772], [5.887, 1.155, 8.423], [1.2, 8.951, 5.832], [4.926, 4.071, 5.669], [9.696, 1.158, 8.164], [5.078, 9.391, 5.182], [0.113, 6.233, 11.685], [6.417, 3.781, 11.303], [1.77, 10.483, 5.844], [5.759, 2.565, 7.632], [4.202, 2.867, 16.684], [4.386, 2.696, 22.24], [0.386, 9.699, 20.651], [6.7, 4.473, 19.027], [4.302, 1.107, 18.656], [5.336, 9.735, 18.567], [7.052, 7.946, 21.137], [4.266, 7.85, 18.736], [4.388, 6.194, 22.239], [3.243, 0.946, 22.662], [4.752, 9.55, 13.609], [5.685, 7.944, 22.609], [1.566, 2.71, 17.202], [0.388, 6.198, 20.651], [5.636, 9.698, 20.653], [6.46, 6.57, 16.855], [0.433, 4.445, 22.606], [8.162, 2.696, 20.848], [8.164, 6.196, 20.846], [2.767, 4.378, 17.11], [6.791, 7.913, 19.053], [7.498, 8.478, 14.006], [2.628, 1.054, 15.348], [5.407, 6.097, 18.573], [7.972, 0.658, 15.03], [9.537, 1.199, 18.149], [8.492, 4.446, 22.659], [10.502, 6.064, 18.592], [5.633, 2.697, 20.653], [3.244, 7.947, 22.661], [9.16, 9.513, 17.054], [1.566, 8.027, 18.925], [0.383, 2.695, 20.648], [9.638, 2.695, 22.236], [3.242, 4.446, 22.664], [1.484, 0.802, 18.982], [5.684, 4.445, 22.609], [9.64, 9.695, 22.24], [6.818, 0.905, 18.949], [9.637, 6.195, 22.236], [0.436, 0.947, 22.608], [7.896, 0.698, 17.005], [1.801, 4.446, 21.135], [2.914, 9.697, 20.849], [2.764, 0.948, 17.304], [5.636, 6.195, 20.652], [6.641, 9.562, 17.037], [9.471, 7.853, 18.883], [1.574, 4.632, 18.92], [8.494, 0.948, 22.664], [4.388, 9.696, 22.238], [7.051, 0.946, 21.138], [9.366, 6.47, 16.713], [0.095, 9.648, 18.514], [7.98, 7.92, 17.425], [6.702, 2.43, 16.785], [2.911, 2.697, 20.85], [2.915, 6.195, 20.849], [5.57, 2.784, 18.509], [5.684, 0.948, 22.61], [1.8, 0.945, 21.134], [2.853, 7.968, 17.288], [7.044, 6.192, 14.351], [8.163, 9.696, 20.855], [1.803, 7.946, 21.135], [3.979, 6.182, 16.751], [8.494, 7.943, 22.663], [0.435, 7.947, 22.607], [7.05, 4.446, 21.135], [9.536, 4.358, 18.502], [6.966, 10.371, 13.608], [0.159, 2.771, 18.607], [10.126, 6.072, 12.944], [7.889, 7.208, 13.827], [10.54, 6.864, 16.1], [5.382, 6.191, 15.486], [4.227, 4.419, 18.622], [3.877, 9.69, 17.129], [6.982, 4.56, 12.64], [0.808, 2.671, 14.104], [2.389, 4.515, 15.168], [5.761, 4.413, 14.804], [4.231, 0.742, 13.318], [0.494, 10.529, 14.227], [5.528, 2.736, 15.486], [4.622, 6.975, 14.17], [9.011, 6.794, 13.233], [6.637, 4.973, 13.845], [2.595, 1.039, 12.915], [1.357, 9.62, 16.888], [0.07, 7.784, 15.157], [1.048, 9.199, 15.128]]}, "run_times": ["melt and quench of 2 cells with the learned potential PET-MAD, 64 runs (164 atoms): 2,103 to 6,297 s each on 4 vCPUs (AMD EPYC, Intel Xeon).", "r²SCAN relaxation, 128 runs (164 atoms): 118 to 925 s each on 16 vCPUs (AMD EPYC, Intel Xeon).", "HSE06 single point, 4 runs (164 atoms): 369 to 558 s each on 16 vCPUs (AMD EPYC)."]}